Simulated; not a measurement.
{"formula": "Y4GeS3", "space_group": "R-3m", "property": "orbital make-up of the electronic states", "method": {"name": "r²SCAN, with Löwdin's projections of the states", "program": "our DFT code", "known_error": "In our tests on 61 crystals, our DFT code and VASP agreed within 0.05 eV on a centre and 1 point on a share nine times in ten, but another choice of orbitals often changes a share by 10 to 60% of itself, and typically moves a centre by 0.1 eV, or by 0.3 for an early metal's d and 0.7 for a metal's p."}, "notes": ["Our DFT code projects the states on free atoms' orbitals, made orthogonal by Löwdin's method, and our own script averages over energy, so counts and shares are approximate.", "A shell's centre is the mean energy of the middle 80% of its filled states, over all its element's atoms, and its marks are the means around their 10% and 90% points. Its count includes its share of the bonds, so a formally empty shell has one too.", "Energies are from the Fermi level, and states are counted down to −17 eV. A shell may have gaps between its marks, so its centre is a mean and needn't be a level. Weight in a distant band can pull a mark far out, and the centre too.", "Densities of states are of both spins, and are converged to about 5%, except beside narrow peaks and in dips. Those at the Fermi level are averaged over about 0.1 eV, so beside a steep edge they take in its tail.", "The rest of the states lies in shells that aren't named, such as most elements' outer s, or in no orbital, as between the atoms. Most metals' empty p shells aren't projected on, so their neighbours' counts and shares take in part of that weight.", "The d shell of Y is wide enough to take in part of the neighbours' states, so its weight in the filled states and at the Fermi level can be too high."], "structure": {"cell": {"a": 3.993, "c": 38.906}, "sites": [["Y", "6c", 0, 0, 0.1275], ["Y", "6c", 0, 0, 0.3751], ["Ge", "3a", 0, 0, 0], ["S", "3b", 0, 0, 0.5], ["S", "6c", 0, 0, 0.2472]], "relaxed_in": "r²SCAN", "starting_structure": "a calculated one from the Materials Project"}, "values": {"filled_shells": {"Y 4d": {"electrons_per_atom": 2.1, "centre_eV": null, "lower_mark_eV": null, "upper_mark_eV": -0.5}, "Ge 4s": {"electrons_per_atom": 1.3, "centre_eV": -8.14, "lower_mark_eV": -8.7, "upper_mark_eV": -7.0}, "Ge 4p": {"electrons_per_atom": 3.2, "centre_eV": -1.71, "lower_mark_eV": -2.9, "upper_mark_eV": -0.6}, "S 3p": {"electrons_per_atom": 4.7, "centre_eV": -5.26, "lower_mark_eV": -6.4, "upper_mark_eV": -4.4}}, "states_at_the_fermi_level_per_eV_per_atom": 0.26, "mean_states_per_eV_per_atom_in_ranges_from_the_fermi_level": {"−1.5 to 0 eV": 0.33, "−0.3 to 0 eV": 0.24, "0 to 0.3 eV": 0.37, "0 to 1.5 eV": 0.46}, "shares_at_the_fermi_level_percent": {"Y 4d": 80, "S 3p": 7, "Ge 4p": 6, "the rest": 7}, "states_at_the_fermi_level_per_eV_per_atom_of_its_element": {"Y 4d": 0.42, "Ge 4s": 0.002, "Ge 4p": 0.12, "S 3p": 0.052}}, "ground_state": {"method": "r²SCAN", "program": "our DFT code", "energy_above_hull_meV_per_atom": 61, "magnetic_order": "none"}, "notes_on_the_results": {"notes": ["Part of Y 4d lies far down, among the s bands, which pull its lower mark down to −10.1 eV, and can pull its centre too, which comes out at −3.54 eV, so neither is given as a value.", "Within 1.5 eV of the Fermi level the density of states, per eV and atom and averaged over about 0.1 eV, is highest (0.70) at the upper end of that range. Within 1.5 eV of the Fermi level it is lowest (0.22) at −0.10 eV.", "The remaining notes are on the crystal's structure and ground state.", "The crystal lies 61 meV per atom above another structure of this formula, one built by analogy with a form of Ce₄GeS₃, in space group I4/mmm."]}, "run_times": {"this_property": ["Our DFT code, r²SCAN single point with density of states (8 atoms, 10×10×10 k-mesh, 19×19×19 k-mesh for the density of states): 98 s on 4 vCPUs (Intel Xeon 6975P-C)."]}}